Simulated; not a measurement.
{"formula": "LaFe4Sb12", "space_group": "Im-3", "property": "the elastic constants, and the bulk, shear and Young's moduli", "method": {"name": "small strains, starting from the crystal as relaxed in BEEF-vdW", "program": "VASP 6.6.1", "run_in": "BEEF-vdW", "as_run": ["VASP strained the relaxed crystal, in BEEF-vdW."], "in_general": "The cell is strained slightly along each independent direction, its atoms are relaxed, and the elastic constants are read from the stresses, in the ground state's own method and magnetic order. The moduli are Hill's means for a dense polycrystal at 0 K. They say how a perfect crystal gives at first, and nothing of when it yields or breaks. Our DFT code, VASP or ABINIT gives the forces and stresses, and our own scripts fit the constants to them. Outside our DFT code they also relax the atoms, and they correct VASP's stress for its cutoff."}, "notes": ["VASP strained the relaxed crystal, in BEEF-vdW."], "structure": {"cell": {"a": 9.252}, "sites": [["La", "2a", 0, 0, 0], ["Fe", "8c", 0.25, 0.25, 0.25], ["Sb", "24g", 0, 0.1621, 0.335]], "relaxed_in": "BEEF-vdW", "starting_structure": "a calculated one from the Materials Project"}, "values": {"bulk_modulus_in_GPa": 78, "shear_modulus_in_GPa": 55, "Young's_modulus_in_GPa": 133}, "notes_on_the_results": {"notes": ["Elastic constants in GPa (atoms relaxed under strains of about 2%): C₁₁ = 178, C₁₂ = 28.1, C₄₄ = 44.7.", "A polycrystal, by Hill's mean: bulk modulus 77.9 GPa, shear modulus 55.0 GPa, Young's modulus 133 GPa, Poisson's ratio 0.21."]}, "run_times": {"this_calculation": ["The learned potential PET-OMat, finite-difference Hessian to precondition DFT's relaxation, 3 runs (17 atoms): 12 to 14 s each on 4 vCPUs (AMD EPYC), summing to 40 s.", "VASP, BEEF-vdW relaxation in a fixed cell for the elastic constants, 3 runs (17 atoms, 7×7×7 k-mesh, spin-polarised): from 53 min (2 steps) to 2.6 h (3 steps) on 32 vCPUs, summing to 5.9 h.", "Together these used 189 vCPU-hours."]}}